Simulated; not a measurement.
{"formula": "Na3DyCl6", "space_group": "P2_1/c", "property": "point defect", "of": {"defect": "Cl vacancy", "site": ["Cl", "4e", 0.2518, 0.6917, 0.4205]}, "method": {"name": "r²SCAN+rVV10 supercell at one k-point, searched from several starting structures in PBEsol, corrected for its size, and set against HSE06's band edges", "program": "VASP 6.6.1, with our DFT code for the band edges and the permittivity, and pydefect 0.10.1 for the correction", "known_error": "Seven anion vacancies' levels were 0.6 eV from measured ones on average; formation energies were 0.5 eV off for Schottky and Frenkel pairs, nearly all in halides, and a like calculation of neutral oxygen vacancies was 0.8 eV off."}, "notes": ["The remaining notes are on the crystal's structure and ground state.", "Dy is calculated as trivalent, with its 4f electrons held in the core, so their moment and levels are left out. Its PAW file is pslibrary's, regenerated with an added f projector that was set by agreement with VASP.", "The gap in r²SCAN+rVV10 is usually too narrow, but the 4f levels that are left out, above all Pr's and Tb's, can really lie inside a wide gap, and make the real one narrower still."], "caution": "Some of these results are doubtful; see the notes after them.", "values": {"host_band_gap_eV": 6.77, "stable_charges": [1, 0, -1], "transition_levels": [{"charges": "+1/0", "above_valence_band_eV": 5.19, "below_conduction_band_eV": 1.57}, {"charges": "0/-1", "above_valence_band_eV": 5.8, "below_conduction_band_eV": 0.96}], "formation_energy_with_fermi_level_at_valence_band_top_eV": {"+1": -3.71, "0": 1.49, "-1": 7.29}, "formation_energy_with_fermi_level_in_mid_gap_eV": -0.33, "growth_for_these_energies": {"favours_the_defect": "most", "chemical_potentials_from_elements_at_0_K_eV": {"Cl": -3.52}, "in_equilibrium_with": ["the phases into which the crystal would decompose, in its place", "solid DyCl₃ from the Materials Project", "solid Dy₂Cl₃ (structure by analogy)"]}, "opposite_growth": {"chemical_potentials_from_elements_at_0_K_eV": {"Cl": -1.2}, "in_equilibrium_with": ["the phases into which the crystal would decompose, in its place", "Cl₂ gas at 1000 K and 1 bar"], "adds_to_formation_energy_eV": 2.31}, "unpaired_electrons": {"+1": 0, "0": 1, "-1": 0}, "capture_of_a_carrier": {"charge_before": 0, "captures": "hole", "zero_phonon_line_eV": 5.19, "relaxation_energy_eV": 1.41, "mean_phonon_energy_meV": 21, "huang_rhys_factor": 67.4, "classical_barrier_to_nonradiative_capture_eV": 2.55, "emission_peak_if_radiative_eV": 3.79, "emission_width_at_300_K_eV": 0.65}}, "structure": {"cell": {"a": 6.7, "b": 7.226, "c": 11.932, "beta": 122.89}, "sites": [["Na", "2a", 0, 0, 0], ["Na", "4e", 0.2077, 0.0882, 0.7418], ["Dy", "2d", 0.5, 0, 0.5], ["Cl", "4e", 0.1114, 0.1802, 0.4313], ["Cl", "4e", 0.2518, 0.6917, 0.4205], ["Cl", "4e", 0.4052, 0.0625, 0.2576]], "relaxed_in": "r²SCAN+rVV10", "starting_structure": "a measured one from the Crystallography Open Database"}, "ground_state": {"method": "r²SCAN+rVV10", "program": "our DFT code", "energy_above_hull_meV_per_atom": 7, "magnetic_order_without_4f_moments": "none"}, "notes_on_the_results": {"notes": ["Charges from +1 to −1 were calculated, in a supercell of 60 atoms whose images lie 9.9 Å apart. There, at one mean-value k-point, away from Γ, VASP relaxed nine defect structures with PBEsol, and then, with r²SCAN+rVV10, the best at each charge that the defect held. A relaxation stops, often at its first step in the second functional, once it is predicted to gain under 4 meV more in the first or 8 meV in the second, and that gain is counted. One that runs out of steps may have up to 50 meV left. The size correction (after Kumagai and Oba) uses a static permittivity taken as 7 to 40 by axis. In our DFT code's perturbation theory with r²SCAN a polar vibration is too near zero in frequency to fix the permittivity, and that vibration is taken as real and very soft. Of three sites it is on the one that is lowest at a charge of +1, by 0.00 and 0.13 eV in PBEsol. Its other charges were started only there, and on another site its levels may differ.", "Aligned by the mean electrostatic potential, HSE06's valence-band top lies 0.55 eV below r²SCAN+rVV10's, and its conduction-band bottom 0.29 eV above r²SCAN+rVV10's, whose gap is 5.92 eV with the supercell's settings. The 4f electrons of Dy are held in the core, so any band edge, level or trapping that they would bring is left out. Unless it is said below, a deep level stays put while those edges move, so its depth changes by that edge's shift.", "At a charge of +1, its nearest Dy (at first 2.63 Å away) moves about 0.4 Å outwards, and its 3 nearest Na (at first 2.72 to 3.05 Å away) move by up to 0.5 Å outwards. At a charge of 0, with one unpaired electron and 71% of the atoms' spin on one Dy, its nearest Dy (at first 2.63 Å away) moves about 0.05 Å inwards, and its 3 nearest Na (at first 2.72 to 3.05 Å away) move by up to 0.1 Å outwards and 0.2 Å inwards. At a charge of −1, one Na atom nearby moves 1.2 Å towards the site, and then has 2 Cl at 2.76 to 2.90 Å and 1 Na at 3.36 Å.", "The competing phases have Dy only as trivalent, so a real phase with another valence could raise the defect's least cost. These energies put the crystal 7 meV per atom above its competing phases of other formulas, which is within the functional's error, so it is taken as level with them, which narrows the chemical potentials' range or fixes them.", "At a charge of 0 the defect can capture a hole from the valence-band top, which frees 5.19 eV. The atoms then move, by 9.0 amu^½ Å in mass-weighted distance, and give 1.41 eV to phonons, so the emission peaks at 3.79 eV. Of that relaxation, 0.49 eV is the correction for the cell's size, mostly for the ions' polarisation beyond it. The motion and its forces are only those within the cell. By the forces that set off that motion, the phonons' mean energy is 21 meV, and so the Huang–Rhys factor is 67. That makes the band 0.40 eV wide at half its height in the cold, and 0.65 eV at 300 K. The two states' parabolas cross 2.5 eV up, which is the classical barrier to capture without light. Any error in HSE06's gap passes into these energies. Stiff modes rule the phonons' mean energy, so the Huang–Rhys factor is a lower bound. The hole is taken from its band's edge, though by this method it first traps itself in this crystal, by 1.20 eV, which would lower the zero-phonon line by as much. In our tests in GaN, this method's emission peaks were 0.15 to 0.9 eV too low.", "Cl₂ is taken as no richer than at 1000 K and 1 bar, and all else is at 0 K. With the Fermi level less than 3.71 eV above the valence-band top its energy is below zero, so it would form until it had pushed the Fermi level back.", "By this method, the last electron at a charge of −1 is bound hardly more deeply, if at all, than one that traps itself in the perfect crystal, which gains 0.83 eV with its self-interaction avoided. So it may belong or pass to the host, and that charge may not be stable. Only the nearest neighbours are listed, so longer bonds may be left out. HSE06 often makes so wide a gap too narrow, by a few tenths of an eV or, in the widest, by over 2 eV, so levels may lie further from one edge or both than is given, and one just inside the true gap may be missed. The edges' error also passes into the formation energies of charged states, and of those with a shallow or localised carrier."]}, "run_times": {"this_property": ["Our DFT code, r²SCAN single point (20 atoms, 24 k-points): 13 s on 4 vCPUs (Intel Xeon).", "Our DFT code, r²SCAN single point (20 atoms, 90 k-points): 13 s on 16 vCPUs (Intel Xeon).", "Our DFT code, r²SCAN single point with band energies, 2 runs (20 atoms, 24 k-points): 7 s (bands at 51 k-points) and 10 s (bands at 24 k-points) on 16 vCPUs.", "Our DFT code, r²SCAN single point with band energies (20 atoms, 40 k-points, bands at 4 k-points): 23 s on 4 vCPUs (Intel Xeon).", "Our DFT code, HSE06 single point with band energies (20 atoms, 12 k-points, bands at 3 k-points): 85 s on 16 vCPUs (Intel Xeon).", "Our DFT code, r²SCAN DFPT Γ-point phonons, permittivity and Born charges with their ground state (20 atoms, 24 k-points, 96-point k-mesh for the field's response in a reduced basis): 10 min on 16 vCPUs (Intel Xeon).", "pydefect, finite-size charge corrections, 10 runs: 2 to 3 s each on 4 vCPUs (AMD EPYC), summing to 23 s.", "Its runs, timed or not, include those on the perfect crystal, and any on an element, but not those behind its hull of competing phases."]}}